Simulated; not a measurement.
{"formula": "LaAg", "space_group": "Pm-3m", "property": "surface energy and work function", "of": {"face": "(1 0 0)", "terminations": ["La, with Ag at 1.91 Å beneath it as cut", "Ag, with La at 1.91 Å beneath it as cut"]}, "method": {"name": "r²SCAN on a slab", "program": "dft", "known_error": "In our r²SCAN tests, work functions were 0.2 eV too low on average and up to 0.7 (37 faces of 16 crystals), and five elements' mean surface energies within 21% of measurement; compounds' are untested."}, "notes": ["The surface stress is rough: in our test on one face of a metal, it went from 0.8 to 1.9 N/m with the mesh and the thickness.", "The cut breaks 27.5 La–Ag (3.31 Å) and 6.9 La–La (3.82 Å) bonds per nm², for the two new faces together.", "The slab's two sides differ, so its energy and stress are their means, and any pair of numbers is in the order of the terminations.", "The slab is bare and stoichiometric. A learned potential (PET-OMat) chose its cut and starting positions, from which r²SCAN relaxed it, with its middle held. A reconstruction may have been missed, and no other thickness was tried.", "The remaining notes are on the crystal's structure and ground state.", "A real form can lie above another if it is made at high pressure or temperature. DFT can also misrank two forms, as r²SCAN puts rutile above anatase, and hcp Co above bcc."], "caution": "The crystal's structure or ground state is in some doubt; see the notes after the results.", "values": {"mean_surface_energy_J_per_m2": 1.04, "work_function_eV": [2.96, 3.97], "mean_tensile_surface_stress_averaged_over_directions_N_per_m": 0.5, "outer_atoms_move_out_from_slab_middle_A": [{"La": -0.15}, {"Ag": -0.15}]}, "structure": {"cell": {"a": 3.816}, "sites": [["La", "1a", 0, 0, 0], ["Ag", "1b", 0.5, 0.5, 0.5]], "relaxed_in": "r²SCAN", "starting_structure": "a calculated one from the Materials Project", "slab": {"atoms": 8, "thickness_A": 15.3, "surface_cell": {"a": 3.82, "b": 3.82, "gamma": 90.0}}}, "ground_state": {"method": "r²SCAN", "program": "dft", "energy_above_hull_meV_per_atom": 8, "magnetic_order": "none"}, "notes_on_the_results": {"notes": ["Another cut of this face gives 1.02 J/m².", "The remaining notes are on the crystal's structure and ground state.", "The crystal lies 8 meV per atom above another structure of this formula, one built by analogy with a form of LaAu, in space group Pnma."]}, "run_times": {"this_property": ["The learned potential PET-OMat, first guess at the structure, which DFT may not use (2 atoms): 9 s on 4 vCPUs (AMD EPYC).", "The learned potential PET-OMat, screening and relaxations of candidate slabs, 3 runs (at most 112 atoms): from 15 s (1 face) to 85 s (8 faces) on 16 vCPUs, summing to 2.0 min.", "r²SCAN relaxation in a fixed cell, 4 runs (cell with vacuum): from 11 s (12 atoms, 70 k-points, 3 steps) to 51 s (16 atoms, 50 k-points, 4 steps) on 16 vCPUs (AMD EPYC), summing to 2.2 min.", "r²SCAN relaxation in a fixed cell (8 atoms, 100 k-points, cell with vacuum, 4 steps): 29 s on 4 vCPUs (AMD EPYC).", "r²SCAN single point, 7 runs: from 6 s (2 atoms, 3,825 k-points) to 74 s (4 atoms, 1,980 k-points) on 4 vCPUs, summing to 3.5 min.", "r²SCAN single point, 3 runs (cell with vacuum): from 27 s (14 atoms, 121 k-points) to 73 s (28 atoms, 66 k-points) on 16 vCPUs (AMD EPYC), summing to 2.3 min.", "Together these used 2.0 vCPU-hours.", "These runs were for 5 cuts of its faces together."]}}